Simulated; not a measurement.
{"formula": "NbNi2B4", "space_group": "Immm", "property": "relaxed structure and formation energy", "method": {"name": "r²SCAN", "program": "dft", "known_error": "On alloys and other crystals with few anions or none in our tests, it missed measured formation enthalpies by 0.05 eV per atom and volumes by 1.5% on average. Its competing phases and elements may have used one too. Put on one zero, their energies agreed within 0.13 meV per atom in nine of ten, but about one magnetic run in fifty ended in another state."}, "notes": ["A learned potential took the relaxation's first steps, and DFT finished it. No distortion of lower symmetry was looked for, except any that an order of spins or orbitals brings, so the crystal may be unstable against one.", "The hull is built from a list of measured and predicted phases of these elements, in the same method. Most of those were relaxed by a learned potential and then loosely by DFT, which in a few left the potential's cell as it was.", "In our tests the cohesive energies of 22 transition metals missed by 0.4 eV per atom on average, and a compound carries its elements' errors in proportion.", "The states at the Fermi level are averaged over about 0.1 eV.", "A label such as B1 counts that element's sites, in the structure's order.", "The formation energy is relative to bcc Nb, ferromagnetic fcc Ni and α-rhombohedral B.", "Our list of phases has no other structure of this formula, so none was compared."], "structure": {"cell": {"a": 3.035, "b": 3.183, "c": 12.468}, "sites": [["Nb", "2a", 0, 0, 0], ["Ni", "4j", 0.5, 0, 0.1884], ["B", "4i", 0, 0, 0.4256], ["B", "4j", 0.5, 0, 0.3535]], "relaxed_in": "r²SCAN", "before_relaxation": {"source": "a calculated one from the Alexandria database", "space_group": "Immm", "cell": {"a": 3.054, "b": 3.205, "c": 12.552}, "sites": [["Nb", "2a", 0, 0, 0], ["Ni", "4j", 0.5, 0, 0.1885], ["B", "4i", 0, 0, 0.4258], ["B", "4j", 0.5, 0, 0.3541]]}}, "values": {"formation_energy_eV_per_atom": -0.456, "energy_above_hull_meV_per_atom": 34, "cohesive_energy_eV_per_atom": 6.24, "band_gap_eV": 0.0, "states_at_fermi_level_per_eV_per_atom": 0.39, "unenhanced_sommerfeld_coefficient_mJ_per_K2_per_mol_of_atoms": 0.93, "density_g_per_cm3": 6.99, "volume_Å3_per_atom": 8.61, "magnetic_order": "none", "dimensions_of_bonding": 3, "is_polar": false, "nearest_neighbours_Å": {"B–B": 1.76, "Ni–B": 2.06, "Nb–B": 2.39}, "neighbours": {"Nb": "12 B (8 at 2.39 and 4 at 2.42 Å), 4 Ni at 2.80 Å and 4 Nb (2 at 3.04 and 2 at 3.18 Å)", "Ni": "7 B (1 at 2.06, 2 at 2.13 and 4 at 2.26 Å), 4 Ni at 2.68 Å and 2 Nb at 2.80 Å", "B1": "3 B (2 at 1.76 and 1 at 1.85 Å), 2 Ni at 2.13 Å and 4 Nb at 2.39 Å", "B2": "2 B at 1.76 Å (119° apart), 5 Ni (1 at 2.06 and 4 at 2.26 Å) and 2 Nb at 2.42 Å"}, "lowest_mixture_of_other_formulas": [{"formula": "Ni4B3", "space_group": "Pnma", "share_of_atoms": 0.5, "formation_energy_eV_per_atom": -0.283, "structure_is_from": "the Materials Project"}, {"formula": "Nb5B12", "space_group": "R-3m", "share_of_atoms": 0.486, "formation_energy_eV_per_atom": -0.719, "structure_is_from": "our own calculations"}, {"formula": "B", "share_of_atoms": 0.014}], "energy_above_that_mixture_meV_per_atom": 34}, "notes_on_the_results": {"notes": ["The relaxed crystal is itself among the listed phases, one from Alexandria.", "No lower state came from starting with parallel or opposed spins."]}, "run_times": {"relaxation_and_ground_state": ["The learned potential PET-OMat, first guess at the structure, which DFT may not use (7 atoms): 9 s on 4 vCPUs (AMD EPYC).", "r²SCAN single point, 9 runs: from 7 s (7 atoms, 512 k-points, light settings) to 34 s (14 atoms, 256 k-points, spin-polarised, light settings) on 4 vCPUs (AMD EPYC), summing to 2.0 min.", "r²SCAN single point, 3 runs (14 atoms, spin-polarised, light settings): from 9 s (256 k-points) to 14 s (288 k-points) on 16 vCPUs, summing to 33 s.", "r²SCAN relaxation (7 atoms, 576 k-points, 6 steps): 15 s on 4 vCPUs (AMD EPYC).", "r²SCAN relaxation (7 atoms, 1,600 k-points, 4 steps): 11 s on 16 vCPUs (AMD EPYC).", "r²SCAN single point with band energies (7 atoms, 800 k-points, bands at 571 k-points): 9 s on 16 vCPUs (AMD EPYC).", "Together these used 24 vCPU-minutes."]}}